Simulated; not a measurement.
{"formula": "LaIr3Sn2", "space_group": "P6/mmm", "property": "Bader charges", "method": {"name": "r²SCAN, with Bader's analysis of the density", "program": "our DFT code", "known_error": "In our tests on over 100 crystals, our DFT code's and VASP's mean charges of an element differed by 0.01 e in the median, and by about 0.3 e at most, in perchlorates, where our DFT code's match a calculation with all the electrons."}, "notes": ["A Bader charge is not an oxidation state: in a salt it's usually smaller, and in an alloy it also counts how the atoms share the space.", "Our own script averages the atoms' charges, and gives any maximum of the density on a bond between two like atoms of a non-metal or metalloid to those atoms.", "Electrons between the atoms, as in an electride, count as an atom's unless the density has a maximum there.", "The values leave out spin–orbit coupling."], "values": {"mean_charges_e": {"La": 1.69, "Ir": -0.99, "Sn": 0.64}, "mean_basin_volumes_Å3": {"La": 21.8, "Ir": 22.2, "Sn": 16.2}}, "structure": {"cell": {"a": 5.83, "c": 4.112}, "sites": [["La", "1a", 0, 0, 0], ["Ir", "3g", 0.5, 0, 0.5], ["Sn", "2c", "1/3", "2/3", 0]], "relaxed_in": "r²SCAN", "starting_structure": "a calculated one from the Alexandria database"}, "ground_state": {"method": "r²SCAN", "program": "our DFT code", "energy_above_hull_meV_per_atom": 75, "magnetic_order": "none"}, "run_times": {"this_property": ["Our DFT code, r²SCAN single point with Bader charges (6 atoms, 972 k-points): 17 s on 4 vCPUs (AMD EPYC)."]}}